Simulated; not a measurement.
{"formula": "K2Bi(IO3)5", "space_group": "Aem2", "property": "refractive index and optical absorption", "method": {"name": "r²SCAN by independent particles, moved to HSE06's gap, without excitons, local fields, phonons or spin–orbit coupling", "program": "dft", "known_error": "In our tests on 54 crystals with direct gaps over 1.2 eV, it missed the refractive index measured below the gap by 3% on average, while Abbe numbers were about a quarter too high, and absorption near the edge was often only half the measured."}, "notes": ["If p, d or f levels of Bi and I form a band edge, spin–orbit coupling mixes them, which can brighten a weak or forbidden transition, though not one that parity forbids, and can shrink the spread between polarisations.", "The onsets share the error of HSE06's gap. In our tests on 56 compounds of Tl, Pb or Bi, HSE06 without spin–orbit coupling missed the measured gap by 0.5 eV on average, and was usually too wide.", "Coordinates of k are in the reciprocal axes of the conventional cell.", "The remaining notes are on the crystal's structure and ground state.", "With spin–orbit coupling a gap in r²SCAN is usually too narrow, so it needn't be nearer the real one than the gap without."], "caution": "Some of these results are doubtful; see the notes after them.", "values": {"refractive_index_at_long_wavelengths": 1.98, "electronic_permittivity": 3.92, "refractive_index_at_589_nm": 2.04, "refractive_index_at_589_nm_by_polarisation": {"along a": 2.02, "along b": 2.06, "along c": 2.03}, "birefringence_at_long_wavelengths": 0.036, "birefringence_at_589_nm": 0.041, "abbe_number": 23, "onset_of_direct_absorption_at_1_per_μm_eV": 4.4, "onset_above_band_gap_eV": 0.1, "onset_of_direct_absorption_at_10_per_μm_eV": 4.7, "direct_absorption_at_589_nm_per_μm": 0, "efficiency_of_an_ideal_solar_cell_0.5_μm_thick_by_direct_absorption_percent": 0.0}, "structure": {"cell": {"a": 8.233, "b": 23.176, "c": 8.225}, "sites": [["K", "4a", 0, 0, 0], ["K", "4c", 0.4916, 0.25, 0.0097], ["Bi", "4b", 0.5, 0, 0.4302], ["I", "4c", 0.0498, 0.25, 0.4769], ["I", "8d", 0.2432, 0.1361, 0.7809], ["I", "8d", 0.2654, 0.1055, 0.2683], ["O", "4c", 0.0968, 0.25, 0.6948], ["O", "8d", 0.0624, 0.0778, 0.2456], ["O", "8d", 0.1883, 0.192, 0.4229], ["O", "8d", 0.197, 0.1679, 0.9778], ["O", "8d", 0.286, 0.0634, 0.8538], ["O", "8d", 0.3039, 0.0794, 0.4761], ["O", "8d", 0.381, 0.0423, 0.1875], ["O", "8d", 0.4451, 0.166, 0.7566]], "relaxed_in": "r²SCAN", "starting_structure": "a measured one from the Crystallography Open Database"}, "ground_state": {"method": "r²SCAN", "program": "dft", "energy_above_hull_meV_per_atom": 0, "magnetic_order": "none"}, "notes_on_the_results": {"notes": ["Every transition is moved up by 0.85 eV, which makes the least direct gap 4.32 eV, as in HSE06. That is also its band gap, to within 0.02 eV.", "The transition across r²SCAN's least direct gap, at a point near k = (0, 0.22, 0), is weak: its Kane energy 2|p|²/m is 0.12 eV, as a mean over polarisations (0.36 along a, 0.00 along b and 0.00 along c). The first transition at that point whose mean Kane energy is 1 eV or more lies 0.28 eV higher.", "Some polarisation reaches 1 per μm at 4.35 eV, and at 4.53 eV all of them do, a spread of 0.18 eV. By axis, it is first reached at 4.35 eV along a, 4.53 eV along b and 4.41 eV along c.", "Up to 11 eV, the mean ε₂, smoothed by 0.1 eV, has a peak of 5.3 at 6.5 eV.", "Spin–orbit coupling, which is left out, narrows the least direct gap by 0.38 eV, and may move the onsets by as much.", "The remaining notes are on the crystal's structure and ground state.", "The ground state's band edges weren't searched for again with spin–orbit coupling, so its gap with that may be too wide.", "Without spin–orbit coupling, a wide gap in r²SCAN of an oxide of Bi is typically within about 10% of the measured edge of absorption."]}, "run_times": {"this_property": ["HSE06 single point with band energies (46 atoms, 15 k-points, bands at 7 k-points): 71 s on 32 vCPUs (AMD EPYC).", "r²SCAN single point with independent-particle optics (46 atoms, 24 k-points, 12-point k-mesh for the optics, 365 bands, k·p interpolation between the k-points): 1.9 min on 16 vCPUs (AMD EPYC).", "r²SCAN single point with independent-particle optics (46 atoms, 24 k-points, 1 k-point for the optics, 77 empty bands): 70 s on 16 vCPUs (AMD EPYC).", "Together these used 87 vCPU-minutes."]}}